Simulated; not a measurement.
{"formula": "Sc2S", "space_group": "P4/nmm", "property": "band gap", "method": {"name": "HSE06, without phonons or spin–orbit coupling", "program": "dft", "known_error": "In our tests HSE06 left no gap in two magnets that are measured to have one of about 1 eV or more."}, "notes": ["The calculation keeps the crystal's symmetry, so it could miss a gap that needs orbitals or charges to order, or atoms to pair."], "caution": "The crystal's structure or ground state is in some doubt; see the notes after the results.", "values": {"band_gap_eV": 0.0, "sizes_of_the_largest_moments_within_atomic_spheres_μB": {"Sc": 0.19}}, "structure": {"origin_choice": 2, "cell": {"a": 3.65, "c": 9.279}, "sites": [["Sc", "2c", 0.25, 0.25, 0.0963], ["Sc", "2c", 0.25, 0.25, 0.6456], ["S", "2c", 0.25, 0.25, 0.3696]], "relaxed_in": "r²SCAN", "starting_structure": "a calculated one from the Open Quantum Materials Database"}, "ground_state": {"method": "r²SCAN", "program": "dft", "energy_above_hull_meV_per_atom": 21, "band_gap_eV": 0.0, "magnetic_order": "ferromagnetic"}, "notes_on_the_results": {"notes": ["Neither spin has a gap at the Fermi level in HSE06.", "The remaining notes are on the crystal's structure and ground state.", "Learned potentials relaxed some other structures of this formula and put them higher, and DFT didn't calculate them, so one may still be lower.", "DFT often gives a metal weak moments that the real one lacks, so this one's may not be real."]}, "run_times": {"this_property": ["HSE06 single point with band energies (6 atoms, 128 k-points, bands at 8 k-points, spin-polarised): 2.1 min on 16 vCPUs (AMD EPYC)."]}}